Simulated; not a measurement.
{"formula": "Cs3Ag2Br6", "space_group": "I4/mmm", "property": "electric field gradients and quadrupole couplings", "method": {"name": "r²SCAN+rVV10", "program": "dft", "known_error": "In our tests on 74 crystals, 83 quadrupole couplings of various elements lay typically 10% from the measured ones, and within 25% four times in five, though small ones can be far off."}, "notes": ["The gradients are for atoms at rest. Vzz is the tensor's principal value of largest size. A coupling is the size of eQVzz/h, for the isotope's tabulated quadrupole moment Q (Stone, IAEA, INDC(NDS)-0833, 2021). A site's number counts its element's sites in the structure's order."], "caution": "Some of these results are doubtful; see the notes after them.", "structure": {"cell": {"a": 5.261, "c": 28.997}, "sites": [["Cs", "2a", 0, 0, 0], ["Cs", "4e", 0, 0, 0.1801], ["Ag", "4e", 0, 0, 0.3976], ["Br", "4e", 0, 0, 0.3031], ["Br", "8g", 0, 0.5, 0.0853]], "relaxed_in": "r²SCAN+rVV10", "starting_structure": "a calculated one from the Alexandria database"}, "values": {"sites": {"Cs1": {"Vzz_1e21_V_per_m2": -6.63, "asymmetry": 0.0, "isotope": "133Cs", "quadrupole_coupling_size_MHz": 0.55, "highest_NQR_line_MHz": 0.118}, "Cs2": {"Vzz_1e21_V_per_m2": -0.28, "asymmetry": 0.0, "isotope": "133Cs", "quadrupole_coupling_size_MHz": 0.023, "highest_NQR_line_MHz": 0.005}, "Ag": {"Vzz_1e21_V_per_m2": -6.08, "asymmetry": 0.0}, "Br1": {"Vzz_1e21_V_per_m2": 11.1, "asymmetry": 0.0, "Vzz_axis": "along c (towards a neighbouring Ag)", "isotope": "79Br", "quadrupole_coupling_size_MHz": 83.2, "highest_NQR_line_MHz": 41.6}, "Br2": {"Vzz_1e21_V_per_m2": 38.1, "asymmetry": 0.2, "Vzz_axis": "at right angles to c (towards a neighbouring Ag)", "isotope": "79Br", "quadrupole_coupling_size_MHz": 284, "highest_NQR_line_MHz": 143}}}, "ground_state": {"method": "r²SCAN+rVV10", "program": "dft", "energy_above_hull_meV_per_atom": 16, "magnetic_order": "none"}, "notes_on_the_results": {"notes": ["By Löwdin's projections, Br1's p orbital along the axis of Vzz holds 1.80 electrons, and the two across it 1.85 each on average; Br2's p orbital along the axis of Vzz holds 1.65 electrons, and the two across it 1.87 each on average. These counts move charge from anions to cations, so they compare only between sites with like neighbours, and to about 0.03 electron. In our tests such counts followed large changes of a gradient, but not always those of about 10%.", "At Cs1, Cs2 and Ag, a coarser mesh of k-points may change the gradient by up to a quarter, or by 0.04 × 10²¹ V/m² where it is small.", "The remaining notes are on the crystal's structure and ground state.", "By the formula's charges, there are holes on its Ag or its anions, which r²SCAN+rVV10 may spread too far. So the real crystal may have moments or a gap, as most other salts with such holes do in our calculations."]}, "run_times": {"this_property": ["r²SCAN+rVV10 single point with electric field gradients, 2 runs (11 atoms): 11 s (576 k-points) and 15 s (256 k-points) on 16 vCPUs.", "r²SCAN+rVV10 single point (11 atoms, 256 k-points): 12 s on 16 vCPUs (AMD EPYC).", "Together these used 10 vCPU-minutes."]}}